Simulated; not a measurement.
{"formula": "PbFe12O19", "space_group": "P6_3/mmc", "property": "the paramagnet's gap, local moments and mass enhancement, from its d electrons' repulsion", "method": {"name": "DFT+DMFT, starting from the crystal as relaxed in r²SCAN+U (U = 2.5 eV on Fe)", "program": "w2dynamics 1.1.5; Quantum ESPRESSO 7.5; TRIQS 4.0.2", "settings": {"double_counting": "following", "kelvin": 600, "anion_u": true}, "run_in": "PBEsol+DMFT at 600 K", "by_quantity": ["band gap: PBEsol+DMFT at 600 K, paramagnetic"], "in_general": "Dynamical mean-field theory solves open d shells' density–density repulsion by quantum Monte Carlo, without magnetic order, spin–orbit coupling or correlations between atoms. It starts from DFT, with a fixed U lowering anions' p levels. U is from linear response (±0.5 eV), and J 70% of the atom's. Gaps are mostly within 1 eV of measurement (Fe₂O₃'s is nearly doubled), γ within about threefold. Some Mott insulators stay metallic. Its bands are r²SCAN's, or PBEsol's if that loop fails, lets a d count run away or loses a high spin. In our tests its gaps on r²SCAN's and PBEsol's bands differed by up to about 0.8 eV, either way. On r²SCAN's its γ was lower in 9 of 10 metals, typically by 15%, and so further below measurement in 8. On r²SCAN's bands over a third of the high-spin oxides of Mn, Fe and Co didn't settle, and so got no values. On PBEsol's, the fluoride MnF₂'s gap is 2 to 4 eV too narrow. Quantum ESPRESSO gives the bands and U. TRIQS gives the orbitals and lattice sums, and w2dynamics the Monte Carlo, which TRIQS repeats. Our own scripts run the loop, fit the self-energy, and derive gaps, masses and γ.", "caveats": ["A broad band may give none, though it holds many states. The gap is found from a self-energy that is continued from imaginary frequencies, so gaps that differ by under about 0.4 eV may differ only by noise.", "Hund's coupling, the double counting and the use of a U on anions were chosen here to suit measured gaps, masses and heat capacities, perhaps including this crystal's."]}, "values": {"paramagnet's_state_by_DMFT_(insulator_semimetal_bad_metal_damped_metal_or_Fermi_liquid)": "insulator", "paramagnet's_gap_by_DMFT_in_eV": 3.6, "magnetic_ions'_share_of_the_states_at_the_poorer_edge_of_the_gap_by_DMFT_taken_as_0_if_there_is_no_gap_or_a_wide_band_sets_it_in_%": 42, "mass_enhancement_by_DMFT": null, "electronic_heat_capacity_coefficient_γ_by_DMFT_per_formula_unit_in_mJ/(mol_K²)": null, "paramagnet's_largest_lasting_local_moment_along_one_axis_by_DMFT_in_μB": 4.7, "largest_instantaneous_local_moment_along_one_axis_by_DMFT_in_μB": 4.74}, "structure": {"cell": {"a": 5.906, "c": 23.056}, "sites": [["Pb", "2c", "1/3", "2/3", 0.25], ["Fe", "2a", 0, 0, 0], ["Fe", "2b", 0, 0, 0.25], ["Fe", "4f", "1/3", "2/3", 0.5272], ["Fe", "4f", "1/3", "2/3", 0.6909], ["Fe", "12k", 0.1687, 0.3374, 0.1091], ["O", "4e", 0, 0, 0.152], ["O", "4f", "1/3", "2/3", 0.0552], ["O", "6h", 0.8178, 0.6356, 0.25], ["O", "12k", 0.1568, 0.3136, 0.5525], ["O", "12k", 0.4966, 0.9932, 0.1507]], "relaxed_in": "r²SCAN+U (U = 2.5 eV on Fe)", "starting_structure": "a calculated one from the Materials Project"}, "notes_on_the_results": {"notes": ["DFT+DMFT of the paramagnet at 600 K, by w2dynamics and TRIQS on Quantum ESPRESSO's PBEsol bands without spin. The p levels are lowered by a fixed U, from linear response in other compounds: 8 eV on O. The d shells have U from linear response and J at 70% of the free atom's: 7.3 and 0.82 eV for Fe1; 7.4 and 0.82 eV for Fe2; 7.3 and 0.82 eV for Fe3; 7.4 and 0.82 eV for Fe4; 7.3 and 0.82 eV for Fe5. r²SCAN's bands were tried first, but the loop didn't settle in two runs.", "The paramagnet is an insulator, with a gap of 3.6 eV, where the bands have none. In their nearest 0.5 eV, the main bodies of states are 6% Fe1 d, 2% Fe2 d, 1% Fe3 d, 7% Fe4 d and 27% Fe5 d on the filled side and 3% Fe1 d, 19% Fe2 d, 4% Fe3 d, 14% Fe4 d and 46% Fe5 d on the empty one.", "Fe1's d shell holds 5.27 electrons with its share of the bonds (6.15 in the bands), and that number fluctuates by ±0.49. Electrons in each orbital, lowest level first (x lies along a, and z at right angles to a and b): t₂g (dz²) 1.03; t₂g 1.03 × 2; eg 1.10 × 2.", "Fe1's moment is 4.74 μB at any instant, as a root mean square along one axis, and 4.71 μB of that lasts rather than being screened. Its d states peak at about −4.5, −2.1, +2.6 and +3.3 eV from the middle of the gap.", "Fe2's d shell holds 5.31 electrons with its share of the bonds (6.18 in the bands), and that number fluctuates by ±0.52. Electrons in each orbital, lowest level first (x lies along a, and z at right angles to a and b): dxz and dyz 1.03 × 2; dx²−y² and dxy 1.09 × 2; dz² 1.07.", "Fe2's moment is 4.69 μB at any instant, as a root mean square along one axis, and 4.66 μB of that lasts rather than being screened. Its d states peak at about −3.9, −2.9 and +2.4 eV from the middle of the gap.", "Fe3's d shell holds 5.28 electrons with its share of the bonds (6.15 in the bands), and that number fluctuates by ±0.50. Electrons in each orbital, lowest level first (x lies along a, and z at right angles to a and b): e 1.03 × 2; t₂ 1.07 × 2; t₂ (dz²) 1.07.", "Fe3's moment is 4.73 μB at any instant, as a root mean square along one axis, and 4.70 μB of that lasts rather than being screened. Its d states peak at about −3.1 and +2.6 eV from the middle of the gap.", "Fe4's d shell holds 5.30 electrons with its share of the bonds (6.12 in the bands), and that number fluctuates by ±0.51. Electrons in each orbital, lowest level first (x lies along a, and z at right angles to a and b): t₂g 1.03 × 2; t₂g (dz²) 1.03; eg 1.10 × 2.", "Fe4's moment is 4.71 μB at any instant, as a root mean square along one axis, and 4.68 μB of that lasts rather than being screened. Its d states peak at about −4.1, −1.9, +2.5 and +3.2 eV from the middle of the gap.", "Fe5's d shell holds 5.28 electrons with its share of the bonds (6.17 in the bands), and that number fluctuates by ±0.50. Electrons in each orbital, lowest level first: t₂g 1.03; t₂g 1.03; t₂g 1.03; eg 1.10; eg 1.09.", "Fe5's moment is 4.73 μB at any instant, as a root mean square along one axis, and 4.70 μB of that lasts rather than being screened. Its d states peak at about −4.2, −2.2, +2.5 and +3.2 eV from the middle of the gap. Peaks that lie over 1 eV away are rough, and may merge. A broad band may give none, though it holds many states. The gap is found from a self-energy that is continued from imaginary frequencies, so gaps that differ by under about 0.4 eV may differ only by noise."]}, "run_times": {"this_calculation": ["Quantum ESPRESSO, DFPT@PBEsol linear-response Hubbard U with its ground state (64 atoms, 5 perturbed atoms, coarse k- and q-meshes): 10 h on 16 vCPUs (Intel Xeon)."]}}